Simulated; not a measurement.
{"formula": "TlCrSnS4", "space_group": "Pm", "property": "altermagnetism and spin splitting", "method": {"name": "r²SCAN+rVV10", "program": "dft", "known_error": "Its classing of a given order agreed with a second analysis for all 137 antiferromagnets in our tests, so it is as sure as the calculated order and structure."}, "notes": ["The values leave out spin–orbit coupling.", "The remaining notes are on the crystal's structure and ground state.", "Without a U, the gap in r²SCAN+rVV10 of a compound with moments on an open d shell can be several times too narrow.", "r²SCAN+rVV10 can choose the wrong magnetic order, or give one to a crystal that really has none."], "structure": {"cell": {"a": 6.209, "b": 3.627, "c": 7.841, "beta": 106.19}, "sites": [["Tl", "1a", 0, 0, 0], ["Cr", "1a", 0.15, 0, 0.5084], ["Sn", "1b", 0.6511, 0.5, 0.505], ["S", "1a", 0.5353, 0, 0.6933], ["S", "1a", 0.7659, 0, 0.3182], ["S", "1b", 0.0616, 0.5, 0.685], ["S", "1b", 0.2409, 0.5, 0.331]], "relaxed_in": "r²SCAN+rVV10", "starting_structure": "a calculated one, made by putting other elements into a structure from the Materials Project or the Crystallography Open Database and relaxing it with the learned potential PET-OMat"}, "values": {"is_altermagnet": false, "largest_spin_moment_within_a_sphere_μB": 2.75}, "ground_state": {"method": "r²SCAN+rVV10", "program": "dft", "energy_above_hull_meV_per_atom": 0, "magnetic_order": "antiferromagnetic"}, "notes_on_the_results": {"notes": ["In the calculated order, spins are parallel out to 3.63 Å, and opposed in all of the Cr–Cr pairs at 6.21 Å and in all at 7.19 Å. The real crystal's pattern can be another.", "It isn't an altermagnet, since a translation takes one spin's atoms to the other's, which makes the two spins' bands the same at every k-point. None of the orders that were searched is one."]}}